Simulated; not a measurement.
{"formula": "C12H15Br3", "space_group": "P-1", "property": "relaxed structure and formation energy", "method": {"name": "r²SCAN+rVV10", "program": "dft", "known_error": "On molecular and organic crystals with hydrogen in our tests, none with a Hubbard U, it put 14 formation energies 0.1 eV per atom below their measured enthalpies, and made volumes 5% too small, on average. Its competing phases and elements may have used any of our builds. Put on one zero, their energies agreed within 0.13 meV per atom in nine of ten, but about one magnetic run in fifty ended in another state."}, "notes": ["The hull is built from a list of measured and predicted phases of these elements, in the same method. Most of those were relaxed by a learned potential and then loosely by DFT, which in a few left the potential's cell as it was.", "The formation energy leaves out zero-point energy, which matters with so much hydrogen.", "The cohesive energy is relative to free atoms, and not to free molecules.", "An organic compound can lie far above the hull and still keep, since its bonds change only over high barriers.", "The groups are judged by their atoms' distances, and leave out bonds to metals.", "A label such as C1 counts that element's sites, in the structure's order.", "The formation energy is relative to graphite, H₂ molecules and solid Br₂.", "Our list of phases has no other structure of this formula, so none was compared.", "In a crystal of molecules, the gap in r²SCAN+rVV10 was typically 35 to 45% narrower than by G₀W₀ in our tests."], "values": {"formation_energy_eV_per_atom": -0.1, "energy_above_hull_meV_per_atom": 81, "cohesive_energy_eV_per_atom": 4.5, "band_gap_eV": 3.29, "gap_is_direct": false, "least_direct_gap_eV": 3.39, "density_g_per_cm3": 2.13, "volume_Å3_per_atom": 10.37, "magnetic_order": "none", "covalent_groups_of_non_metals_per_formula_unit": {"C12H15Br3": 1}, "dimensions_of_bonding": 0, "is_polar": false, "nearest_neighbours_Å": {"C–H": 1.08, "C–C": 1.4, "C–Br": 2.0}, "neighbours": {"C1, C5 and C11": "2 H at 1.08 to 1.09 Å (109 to 110° apart), 1 C at 1.48 Å and 1 Br at 2.00 to 2.01 Å (C–C–Br 109 to 112°)", "C2, C8 and C12": "3 H at 1.09 to 1.10 Å and 1 C at 1.50 Å", "C3, C4, C6, C7, C9 and C10": "3 C at 1.40 to 1.50 Å", "H1, H2, H3, H4, H5, H6, H7, H8, H9, H10, H11, H12, H13, H14 and H15": "1 C at 1.08 to 1.10 Å", "Br1, Br2 and Br3": "1 C at 2.00 to 2.01 Å"}, "lowest_mixture_of_other_formulas": [{"formula": "CH4", "space_group": "I-43m", "share_of_atoms": 0.5, "formation_energy_eV_per_atom": -0.258, "structure_is_from": "the Materials Project"}, {"formula": "C", "share_of_atoms": 0.3}, {"formula": "HBr", "space_group": "Cmc2_1", "share_of_atoms": 0.2, "formation_energy_eV_per_atom": -0.264, "structure_is_from": "the Materials Project"}], "energy_above_that_mixture_meV_per_atom": 81}, "structure": {"cell": {"a": 9.338, "b": 9.377, "c": 9.382, "alpha": 118.23, "beta": 108.58, "gamma": 101.57}, "sites": [["C", "2i", 0.0038, 0.1093, 0.362], ["C", "2i", 0.0755, 0.3045, 0.2115], ["C", "2i", 0.087, 0.8552, 0.8949], ["C", "2i", 0.1237, 0.9458, 0.8187], ["C", "2i", 0.1587, 0.8317, 0.1599], ["C", "2i", 0.2042, 0.9171, 0.0725], ["C", "2i", 0.2797, 0.0879, 0.9105], ["C", "2i", 0.3116, 0.1862, 0.8278], ["C", "2i", 0.3618, 0.0574, 0.1655], ["C", "2i", 0.4004, 0.1383, 0.0808], ["C", "2i", 0.4315, 0.7173, 0.8234], ["C", "2i", 0.4912, 0.1219, 0.3525], ["H", "2i", 0.0066, 0.9993, 0.6224], ["H", "2i", 0.0257, 0.759, 0.1], ["H", "2i", 0.0642, 0.3982, 0.1759], ["H", "2i", 0.1204, 0.3774, 0.3594], ["H", "2i", 0.1308, 0.1795, 0.3976], ["H", "2i", 0.1729, 0.2669, 0.185], ["H", "2i", 0.2127, 0.9218, 0.3083], ["H", "2i", 0.2461, 0.273, 0.844], ["H", "2i", 0.2667, 0.0948, 0.6799], ["H", "2i", 0.3372, 0.7151, 0.7176], ["H", "2i", 0.3859, 0.7119, 0.9145], ["H", "2i", 0.4082, 0.9185, 0.656], ["H", "2i", 0.4423, 0.0711, 0.418], ["H", "2i", 0.4423, 0.271, 0.8904], ["H", "2i", 0.4514, 0.7326, 0.5541], ["Br", "2i", 0.0241, 0.7128, 0.4325], ["Br", "2i", 0.2469, 0.6473, 0.1294], ["Br", "2i", 0.4399, 0.4808, 0.6884]], "relaxed_in": "r²SCAN+rVV10", "before_relaxation": {"source": "a measured one from the Crystallography Open Database", "space_group": "P-1", "cell": {"a": 9.396, "b": 9.451, "c": 9.485, "alpha": 117.45, "beta": 109.11, "gamma": 101.28}, "sites": [["C", "2i", 0.0028, 0.1115, 0.3629], ["C", "2i", 0.0739, 0.3053, 0.2111], ["C", "2i", 0.087, 0.8539, 0.8945], ["C", "2i", 0.1237, 0.9435, 0.8185], ["C", "2i", 0.1573, 0.827, 0.1569], ["C", "2i", 0.2028, 0.9141, 0.0705], ["C", "2i", 0.2787, 0.0852, 0.9113], ["C", "2i", 0.3117, 0.1816, 0.8268], ["C", "2i", 0.3577, 0.0541, 0.1634], ["C", "2i", 0.3976, 0.1352, 0.081], ["C", "2i", 0.4357, 0.7218, 0.825], ["C", "2i", 0.4824, 0.1174, 0.352], ["H", "2i", 0.006, 0.9928, 0.6334], ["H", "2i", 0.0353, 0.7725, 0.1021], ["H", "2i", 0.0582, 0.384, 0.1731], ["H", "2i", 0.1088, 0.3665, 0.3408], ["H", "2i", 0.1149, 0.1653, 0.3822], ["H", "2i", 0.159, 0.2688, 0.1879], ["H", "2i", 0.2029, 0.916, 0.2878], ["H", "2i", 0.2544, 0.2594, 0.8419], ["H", "2i", 0.2712, 0.0967, 0.6975], ["H", "2i", 0.3545, 0.734, 0.7385], ["H", "2i", 0.3999, 0.7304, 0.9148], ["H", "2i", 0.4245, 0.913, 0.6522], ["H", "2i", 0.4295, 0.0615, 0.3975], ["H", "2i", 0.4309, 0.2509, 0.8863], ["H", "2i", 0.4773, 0.7552, 0.5672], ["Br", "2i", 0.029, 0.7186, 0.4413], ["Br", "2i", 0.244, 0.6454, 0.1243], ["Br", "2i", 0.4434, 0.4912, 0.6937]]}}, "measured": ["Measured at 173 K: a = 9.396 Å, b = 9.451 Å, c = 9.485 Å, α = 117.45°, β = 109.11° and γ = 101.28° (Murray et al., Acta Crystallographica E, 2007; COD 2211807). The relaxed volume is 3.2% smaller. In the measured cell, the relaxed fractional coordinates put every atom but H within 0.09 Å of its measured place, and every H within 0.24 Å. A measured place of H is often rough, above all where it was found with X-rays, which hardly see H and put it too near the atom that it is bonded to."], "notes_on_the_results": {"notes": ["DFT reaches this structure both by itself and after a learned potential has taken the relaxation's first steps. No distortion of lower symmetry was looked for, except any that an order of spins or orbitals brings, so the crystal may be unstable against one.", "The strongest bonds, judged by their lengths, form separate C₁₂H₁₅Br₃ groups, and the shortest contact between those is H–H at 2.27 Å. Between atoms other than H it is C–C at 3.32 Å.", "No moments survive from a start with parallel spins.", "The band gap is indirect, from the zone-boundary point k = (0, 0, 0.5) to Γ. The least direct gap lies at a point near k = (0.02, 0.06, 0.3). Here k is in the reciprocal axes of the conventional cell."]}, "run_times": {"relaxation_and_ground_state": ["The learned potential PET-MAD, first guess at the structure, which DFT may not use (60 atoms): 30 s on 4 vCPUs (AMD EPYC).", "r²SCAN+rVV10 single point, 2 runs (60 atoms, 3×3×3 k-mesh, spin-polarised): 10 s each on 16 vCPUs (AMD EPYC).", "r²SCAN+rVV10 relaxation, 4 runs (60 atoms): from 14 s (12 k-points, 7 steps) to 41 s (3×3×3 k-mesh, 11 steps) on 16 vCPUs (Intel Xeon), summing to 1.8 min.", "r²SCAN+rVV10 single point with band energies, 3 runs (60 atoms, 3×3×3 k-mesh): from 21 s (bands at 106 k-points) to 30 s (bands at 55 k-points) on 16 vCPUs, summing to 74 s.", "Together these used 56 vCPU-minutes."]}}